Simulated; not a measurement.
{"formula": "RbH2PO4", "space_group": "I-42d", "property": "relaxed structure and ground state", "method": {"name": "r²SCAN", "program": "VASP 6.6.1", "in_general": "The crystal is relaxed with density functional theory in VASP, a plane-wave PAW code, using r²SCAN, a meta-GGA functional, with spin. DFT starts from a learned potential's guess (PET-MAD or PET-OMat) where that lies near the starting structure, and from the starting structure too where the guess goes far. A few collinear magnetic orders are tried wherever a moment survives, and the relaxation keeps the starting symmetry unless such an order lowers it. All this is at 0 K, for perfectly ordered crystals, without zero-point energy, spin–orbit coupling, a Hubbard U or long-range dispersion forces. VASP gives the energies, forces and stresses, and our own optimiser moves the atoms and the cell, with the stress corrected for the finite cutoff.", "caveats": ["In the real crystal, the H of each of the shortest hydrogen bonds lies in one of two places at random. Here it lies midway between them."]}, "values": {"volume_Å3_per_atom": 13.01, "density_g_per_cm3": 2.91, "formation_energy_eV_per_atom": -1.954, "cohesive_energy_eV_per_atom": 4.46, "band_gap_eV": 6.2, "least_direct_gap_eV": 6.23, "magnetic_order": "none"}, "structure": {"cell": {"a": 7.568, "c": 7.267}, "sites": [["Rb", "4a", 0, 0, 0], ["H", "8d", 0.3644, 0.25, 0.125], ["P", "4b", 0, 0, 0.5], ["O", "16e", 0.0916, 0.6403, 0.871]], "relaxed_in": "r²SCAN", "starting_structure": "a calculated one from the Materials Project", "before_relaxation": {"space_group": "I-42d", "cell": {"a": 7.63, "c": 7.481}, "sites": [["Rb", "4a", 0, 0, 0], ["H", "8d", 0.3651, 0.25, 0.125], ["P", "4b", 0, 0, 0.5], ["O", "16e", 0.0918, 0.6406, 0.8681]]}}, "notes_on_the_results": {"notes": ["Relaxed RbH₂PO₄: space group I-42d, 16 atoms in the primitive cell, 13.01 Å³ per atom, 2.91 g/cm³", "Neighbours: Rb has 8 O (4 at 2.96 and 4 at 3.03 Å). H has 2 O at 1.20 Å (177° apart). P has 4 O at 1.54 Å. O has 1 H at 1.20 Å, 1 P at 1.54 Å and 2 Rb at 2.96 and 3.03 Å.", "Formation energy: −1.954 eV per atom, from bcc Rb (space group Im-3m), H₂ molecules, black P (space group Cmce; measured enthalpies start from red P or else from white P, which lies higher) and O₂ molecules.", "Magnetism: no moments survive from a start with parallel spins.", "Band gap (r²SCAN): 6.20 eV, indirect, from a point near k = (0.26, 0.26, 0) to Γ. The least direct gap is 6.23 eV, at Γ. Here k is in the reciprocal axes of the conventional cell."]}, "run_times": {"this_calculation": ["The learned potential PET-MAD, first guess at the structure, which DFT may not use (16 atoms): 11 s on 4 vCPUs (AMD EPYC).", "VASP, r²SCAN single point, 2 runs (16 atoms): 2.9 min (5×5×5 k-mesh) and 5.3 min (3×3×3 k-mesh, spin-polarised, light settings) on 4 vCPUs.", "The learned potential PET-OMat, finite-difference Hessian to precondition DFT's relaxation (16 atoms): 13 s on 4 vCPUs (Intel Xeon).", "VASP, r²SCAN relaxation (16 atoms, 3×3×3 k-mesh, 3 steps): 2.8 min on 4 vCPUs (AMD EPYC).", "VASP, r²SCAN single point with band energies (16 atoms, 45 k-points, bands at 47 k-points): 3.4 min on 4 vCPUs (AMD EPYC).", "Together these used 59 vCPU-minutes."]}}